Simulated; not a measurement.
{"formula": "Na4CoO4", "space_group": "P-1", "property": "band gap and magnetic moments under pressure", "method": {"name": "r²SCAN+U (U = 2.3 eV on Co), from cells of slightly less and more volume with the shape and atoms relaxed, at 0 K", "program": "dft", "known_error": "In our tests of r²SCAN on nine mostly stiff crystals without moments, the gap's dE/d ln V was on average 1.0 eV from the measured one and its dE/dP 7 meV per GPa, though a soft crystal's error per GPa can be many times that, and those tests say nothing of a magnet's slopes."}, "notes": ["The remaining notes are on the crystal's structure and ground state.", "In our tests on oxides, the gap in r²SCAN with a U missed measured ones by 0.5 eV on average, and was about as often too wide as too narrow.", "r²SCAN+U can choose the wrong magnetic order, or give one to a crystal that really has none."], "caution": "Some of these results are doubtful; see the notes after them.", "structure": {"cell": {"a": 5.656, "b": 5.673, "c": 8.595, "alpha": 71.4, "beta": 80.84, "gamma": 68.28}, "sites": [["Na", "2i", 0.2318, 0.4789, 0.0698], ["Na", "2i", 0.2488, 0.2382, 0.4863], ["Na", "2i", 0.244, 0.6002, 0.6802], ["Na", "2i", 0.2582, 0.0516, 0.8971], ["Co", "2i", 0.2199, 0.843, 0.2543], ["O", "2i", 0.0223, 0.1664, 0.1386], ["O", "2i", 0.0265, 0.6337, 0.3041], ["O", "2i", 0.3539, 0.8458, 0.4279], ["O", "2i", 0.4757, 0.7061, 0.1174]], "relaxed_in": "r²SCAN+U (U = 2.3 eV on Co)", "starting_structure": "a calculated one from the Open Quantum Materials Database"}, "values": {"gap_slope_with_pressure_meV_per_GPa": -10.4, "gap_slope_with_log_volume_eV": 0.59, "least_direct_gap_slope_with_log_volume_eV": 0.59, "log_moment_slope_with_log_volume": 0.02, "hydrostatic_bulk_modulus_GPa": 56.9}, "ground_state": {"method": "r²SCAN+U", "program": "dft", "energy_above_hull_meV_per_atom": 0, "band_gap_eV": 1.95, "magnetic_order": "antiferromagnetic"}, "notes_on_the_results": {"notes": ["With 2% less and more volume (steps of 0.02 in ln V), and the shape and atoms relaxed, in the same magnetic order, the pressure changes by +1.19 and −1.09 GPa, which is a bulk modulus of 56.9 GPa. Each 1% of volume changes a by 0.33%, b by 0.28% and c by 0.35%, and the angles too.", "The r²SCAN+U gap changes by −12 meV when squeezed and by +11 meV when stretched, so dE/d ln V is 0.59 eV and dE/dP is −10.4 meV per GPa.", "The gap stays direct, so the least direct gap has nearly the same slope.", "The integral of the spin density's size, which is 0.57 μB per atom, changes by −0.05% when squeezed and by +0.04% when stretched, so d ln m/d ln V is 0.02.", "A slope of under 1 eV in the volume is within the method's error, so even its sign is unsure."]}, "run_times": {"this_property": ["r²SCAN+U relaxation in a fixed cell, 9 runs (36 atoms, 96 k-points, spin-polarised): from 77 s (2 steps) to 2.3 min (4 steps) on 16 vCPUs (AMD EPYC), summing to 17 min.", "r²SCAN+U single point with band energies, 3 runs (36 atoms, 96 k-points, bands at 79 k-points, spin-polarised): 61 to 69 s each on 16 vCPUs (AMD EPYC), summing to 3.3 min.", "Together these used 5.5 vCPU-hours."]}}